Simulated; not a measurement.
{"formula": "AcNiTcO6", "space_group": "P312", "property": "refractive index and optical absorption", "method": {"name": "r²SCAN+U by independent particles, moved to HSE06's gap, without excitons, local fields, phonons or spin–orbit coupling", "program": "dft", "known_error": "We have no test on magnets, and in our tests on 54 other crystals with direct gaps over 1.2 eV, it missed the refractive index measured below the gap by 3% on average."}, "notes": ["HSE06 can hold up moments and open a false gap in a compound that is really a metal, as many with one d electron or a mixed valence are.", "The onsets share the error of HSE06's gap. In our tests on 44 magnetic insulators of 3d metals, HSE06 missed the measured gap, mostly an edge of absorption, by 0.7 eV on average, and was usually too wide.", "The remaining notes are on the crystal's structure and ground state.", "In our tests on oxides of divalent Mn or Ni, the gap in r²SCAN with a U was mostly too narrow, by up to 1.8 eV.", "r²SCAN+U can choose the wrong magnetic order, or give one to a crystal that really has none."], "caution": "Some of these results are doubtful; see the notes after them.", "structure": {"cell": {"a": 5.215, "c": 5.225}, "sites": [["Ni", "1a", 0, 0, 0], ["Ac", "1d", "1/3", "2/3", 0.5], ["Tc", "1e", "2/3", "1/3", 0], ["O", "6l", 0.3545, 0.0603, 0.7942]], "relaxed_in": "r²SCAN+U (U = 2.4 eV on Ni)", "starting_structure": "a calculated one from the Alexandria database"}, "values": {"refractive_index_at_long_wavelengths": 2.66, "electronic_permittivity": 7.05, "refractive_index_at_589_nm": 3.07, "refractive_index_at_589_nm_by_polarisation": {"across c": 3.12, "along c": 3.02}, "birefringence_at_long_wavelengths": 0.223, "birefringence_at_589_nm": 0.101, "abbe_number": null, "onset_of_direct_absorption_at_1_per_μm_eV": 1.31, "onset_above_band_gap_eV": 0.03, "onset_of_direct_absorption_at_10_per_μm_eV": 2.0, "direct_absorption_at_589_nm_per_μm": 15, "efficiency_of_an_ideal_solar_cell_0.5_μm_thick_by_direct_absorption_percent": 31.6}, "ground_state": {"method": "r²SCAN+U", "program": "dft", "energy_above_hull_meV_per_atom": 51, "magnetic_order": "ferromagnetic", "kind_of_order_is_decided_in_this_method": false}, "notes_on_the_results": {"notes": ["Every transition is moved up by 0.82 eV, which makes the least direct gap 1.29 eV, as in HSE06. That is also its band gap, to within 0.02 eV.", "The transition across r²SCAN+U's least direct gap, at Γ, is weak: its Kane energy 2|p|²/m is 0.33 eV, as a mean over polarisations (0.50 across c and 0.00 along c). That is summed over the 2 transitions within about 0.03 eV of the lowest. The first transition at that point whose mean Kane energy is 1 eV or more lies 1.70 eV higher.", "Some polarisation reaches 1 per μm at 1.30 eV, and at 1.93 eV all of them do, a spread of 0.64 eV. By axis, it is first reached at 1.30 eV across c and 1.93 eV along c.", "Up to 8 eV, the mean ε₂, smoothed by 0.1 eV, has peaks of 3.7 at 2.1 eV, 9.2 at 3.5 eV and 2.3 at 6.6 eV.", "Light of 589 nm lies above the direct gap, so the index there is the real part of a complex one, which we haven't tested and which can change fast with the wavelength. The mean index doesn't rise from 656 nm to 486, where it is 3.07 and 2.75, so it has no Abbe number.", "Sunlight (AM1.5G) offers 36.6 mA/cm² above the band gap of 1.27 eV, of which a film 500 nm thick on a mirror, with no reflection at its front, absorbs 35.1. With only the radiative loss of a perfect absorber with that gap, a film's efficiency would be 31.6%. That is as uncertain as the absorption near the edge.", "The shift exceeds the gap that it corrects, so the strength of the absorption near the edge is uncertain. Where that absorption is strong, the index is uncertain too, even at long wavelengths. In a magnet one shift for all transitions is crude, and those within an ion's own shell, which colour many such crystals, are missing.", "The remaining notes are on the crystal's structure and ground state.", "The magnetic order is undecided, since the lowest states are too close to rank with confidence.", "The gap depends on the order: in r²SCAN+U and on the same k-points, another state, with opposed spins and no net moment, has a gap that is 0.11 eV wider."]}, "run_times": {"this_property": ["HSE06 single point with band energies (9 atoms, 4×4×4 k-mesh, bands at 2 k-points, spin-polarised): 28 s on 16 vCPUs (AMD EPYC).", "r²SCAN+U single point with independent-particle optics, 2 runs (9 atoms, 384 k-points, spin-polarised): 88 s (1 k-point for the optics, 34 empty bands) and 24 min (50 empty bands, k·p interpolation between the k-points) on 4 vCPUs (Intel Xeon).", "Together these used 1.8 vCPU-hours."]}}